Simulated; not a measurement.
{"formula": "C10H14MnO9", "space_group": "P-1", "property": "one free layer's structure and bands, and the energy to peel it off the crystal", "method": {"name": "r²SCAN+rVV10, with HSE06 for the gap that is marked so", "program": "dft", "known_error": "Layers with moments or a Hubbard U are all but untested against measurement, and in our tests of r²SCAN+rVV10 on others its exfoliation energies lay within the wide scatter of measurements for three crystals and 35% under the one measurement for a fourth, the gaps of 11 monolayers were on average a fifth narrower than tunnelling spectra give on a substrate (which itself narrows them), and the ionisation energies of three dichalcogenides were within 0.15 eV of the usual values on a substrate, so that with the narrow gaps their affinities came out 0.4 to 0.6 eV too large, while wide-gap BN's ionisation energy was 1.5 eV too small. Those tests were all without HSE06."}, "notes": ["Energies are for each Å² that the layer has in the crystal.", "The layers touch through hydrogen atoms and may be held by hydrogen bonds, which hold none of the crystals in our tests.", "The gap is called direct or indirect in the zone of the layer's magnetic cell.", "Here k is in the reciprocal vectors of the layer's cell.", "The layer's values leave out spin–orbit coupling.", "The free layer keeps the order of spins that it has within the crystal, and no other was tried.", "The shortest contact between the crystal's layers is H–O.", "The layer was relaxed with about 14 Å of vacuum between its images, keeping its symmetry, and wasn't tested for distortions or unstable vibrations. Its cell is converged to about 0.3% by its stress, with any steps made between relaxations in fixed cells.", "The space group and the ground state are the bulk crystal's, as are the sizes of the errors in the later notes, though their warnings about the method hold for the layer too.", "The remaining notes are on the crystal's structure and ground state.", "Without a U, the gap in r²SCAN+rVV10 of a compound with moments on an open d shell can be several times too narrow.", "r²SCAN+rVV10 can choose the wrong magnetic order, or give one to a crystal that really has none."], "caution": "Some of these results are doubtful; see the notes after them.", "structure": {"free_layer": {"layer_group_in_its_standard_setting": "p-1", "cell": {"a": 9.397, "b": 23.844, "gamma": 101.66}, "columns": ["element", "x", "y", "height_Å", "moment_within_its_sphere_μB"], "atoms": [["Mn", 0.0, 0.0, 0.0, 4.19], ["Mn", 0.0, 0.5, 0.0, 4.23], ["Mn", 0.5, 0.0, 0.0, -4.19], ["Mn", 0.5, 0.5, 0.0, -4.23], ["H", 0.0068, 0.6972, -4.553, 0.0], ["H", 0.5068, 0.6972, -4.553, 0.0], ["H", 0.0106, 0.7942, -3.625, 0.0], ["H", 0.5106, 0.7942, -3.625, 0.0], ["H", 0.1568, 0.6343, -3.518, 0.0], ["H", 0.6568, 0.6343, -3.518, 0.0], ["H", 0.425, 0.0117, -2.713, 0.0], ["H", 0.925, 0.0117, -2.713, 0.0], ["H", 0.1367, 0.558, -2.104, 0.0], ["H", 0.6367, 0.558, -2.104, 0.0], ["H", 0.2758, 0.4678, -1.777, 0.0], ["H", 0.7758, 0.4678, -1.777, 0.0], ["H", 0.3034, 0.0161, -1.657, 0.0], ["H", 0.8034, 0.0161, -1.657, 0.0], ["H", 0.3701, 0.4193, -1.518, 0.0], ["H", 0.8701, 0.4193, -1.518, 0.0], ["H", 0.2624, 0.5584, -1.079, 0.0], ["H", 0.7624, 0.5584, -1.079, 0.0], ["H", 0.3627, 0.87, -0.872, 0.0], ["H", 0.8627, 0.87, -0.872, 0.0], ["H", 0.318, 0.7657, -0.658, 0.0], ["H", 0.818, 0.7657, -0.658, 0.0], ["H", 0.4894, 0.7123, -0.556, 0.0], ["H", 0.9894, 0.7123, -0.556, 0.0], ["H", 0.1638, 0.314, -0.493, 0.0], ["H", 0.6637, 0.314, -0.493, 0.0], ["H", 0.2638, 0.1681, -0.288, 0.0], ["H", 0.7638, 0.1681, -0.288, 0.0], ["H", 0.2362, 0.8319, 0.288, 0.0], ["H", 0.7362, 0.8319, 0.288, 0.0], ["H", 0.3362, 0.686, 0.493, 0.0], ["H", 0.8363, 0.686, 0.493, 0.0], ["H", 0.0106, 0.2877, 0.556, 0.0], ["H", 0.5106, 0.2877, 0.556, 0.0], ["H", 0.182, 0.2343, 0.658, 0.0], ["H", 0.682, 0.2343, 0.658, 0.0], ["H", 0.1373, 0.13, 0.872, 0.0], ["H", 0.6373, 0.13, 0.872, 0.0], ["H", 0.2376, 0.4416, 1.079, 0.0], ["H", 0.7376, 0.4416, 1.079, 0.0], ["H", 0.1299, 0.5807, 1.518, 0.0], ["H", 0.6299, 0.5807, 1.518, 0.0], ["H", 0.1966, 0.9839, 1.657, 0.0], ["H", 0.6966, 0.9839, 1.657, 0.0], ["H", 0.2242, 0.5322, 1.777, 0.0], ["H", 0.7242, 0.5322, 1.777, 0.0], ["H", 0.3633, 0.442, 2.104, 0.0], ["H", 0.8633, 0.442, 2.104, 0.0], ["H", 0.075, 0.9882, 2.713, 0.0], ["H", 0.575, 0.9882, 2.713, 0.0], ["H", 0.3432, 0.3657, 3.518, 0.0], ["H", 0.8432, 0.3657, 3.518, 0.0], ["H", 0.4894, 0.2058, 3.625, 0.0], ["H", 0.9894, 0.2058, 3.625, 0.0], ["H", 0.4932, 0.3028, 4.553, 0.0], ["H", 0.9932, 0.3028, 4.553, 0.0], ["C", 0.0747, 0.7122, -3.698, 0.0], ["C", 0.5747, 0.7122, -3.698, 0.0], ["C", 0.0765, 0.7665, -3.196, 0.0], ["C", 0.5765, 0.7665, -3.196, 0.0], ["C", 0.1567, 0.6764, -3.115, 0.0], ["C", 0.6567, 0.6764, -3.115, 0.0], ["C", 0.1637, 0.7854, -2.092, 0.0], ["C", 0.6637, 0.7854, -2.092, 0.0], ["C", 0.2424, 0.6956, -2.005, 0.0], ["C", 0.7424, 0.6956, -2.005, 0.0], ["C", 0.2488, 0.7507, -1.497, 0.0], ["C", 0.7488, 0.7507, -1.497, 0.0], ["C", 0.2484, 0.8613, -0.57, 0.0], ["C", 0.7484, 0.8613, -0.57, 0.0], ["C", 0.4037, 0.6753, -0.326, 0.0], ["C", 0.9037, 0.6753, -0.326, 0.0], ["C", 0.0263, 0.3731, -0.149, 0.0], ["C", 0.5263, 0.3731, -0.149, 0.0], ["C", 0.2079, 0.9159, -0.074, 0.0], ["C", 0.7079, 0.9159, -0.074, 0.0], ["C", 0.2921, 0.0841, 0.074, 0.0], ["C", 0.7921, 0.0841, 0.074, 0.0], ["C", 0.4737, 0.6269, 0.149, 0.0], ["C", 0.9737, 0.6269, 0.149, 0.0], ["C", 0.0963, 0.3247, 0.326, 0.0], ["C", 0.5963, 0.3247, 0.326, 0.0], ["C", 0.2516, 0.1387, 0.57, 0.0], ["C", 0.7516, 0.1387, 0.57, 0.0], ["C", 0.2512, 0.2493, 1.497, 0.0], ["C", 0.7512, 0.2493, 1.497, 0.0], ["C", 0.2576, 0.3044, 2.005, 0.0], ["C", 0.7576, 0.3044, 2.005, 0.0], ["C", 0.3363, 0.2145, 2.092, 0.0], ["C", 0.8363, 0.2145, 2.092, 0.0], ["C", 0.3433, 0.3236, 3.115, 0.0], ["C", 0.8433, 0.3236, 3.115, 0.0], ["C", 0.4235, 0.2335, 3.196, 0.0], ["C", 0.9235, 0.2335, 3.196, 0.0], ["C", 0.4253, 0.2878, 3.698, 0.0], ["C", 0.9253, 0.2878, 3.698, 0.0], ["O", 0.3789, 0.9944, -1.916, -0.01], ["O", 0.8789, 0.9944, -1.916, 0.01], ["O", 0.3731, 0.4606, -1.687, -0.01], ["O", 0.8731, 0.4606, -1.687, 0.01], ["O", 0.1556, 0.8384, -1.631, 0.0], ["O", 0.6556, 0.8384, -1.631, 0.0], ["O", 0.3165, 0.6577, -1.468, 0.0], ["O", 0.8165, 0.6577, -1.468, 0.0], ["O", 0.173, 0.5341, -1.466, 0.01], ["O", 0.673, 0.5341, -1.466, -0.01], ["O", 0.4206, 0.3603, -0.911, 0.0], ["O", 0.9206, 0.3603, -0.911, 0.0], ["O", 0.2018, 0.0541, -0.731, 0.01], ["O", 0.7018, 0.0541, -0.731, -0.01], ["O", 0.0899, 0.9277, -0.424, 0.01], ["O", 0.5899, 0.9277, -0.424, -0.01], ["O", 0.4162, 0.5762, -0.236, -0.02], ["O", 0.9162, 0.5762, -0.236, 0.02], ["O", 0.0838, 0.4238, 0.236, 0.02], ["O", 0.5838, 0.4238, 0.236, -0.02], ["O", 0.4101, 0.0723, 0.424, -0.01], ["O", 0.9101, 0.0723, 0.424, 0.01], ["O", 0.2982, 0.9459, 0.731, -0.01], ["O", 0.7982, 0.9459, 0.731, 0.01], ["O", 0.0794, 0.6397, 0.911, 0.0], ["O", 0.5794, 0.6397, 0.911, 0.0], ["O", 0.327, 0.4659, 1.466, -0.01], ["O", 0.827, 0.4659, 1.466, 0.01], ["O", 0.1835, 0.3422, 1.468, 0.0], ["O", 0.6835, 0.3422, 1.468, 0.0], ["O", 0.3444, 0.1616, 1.631, 0.0], ["O", 0.8444, 0.1616, 1.631, 0.0], ["O", 0.1269, 0.5394, 1.687, 0.01], ["O", 0.6269, 0.5394, 1.687, -0.01], ["O", 0.1211, 0.0056, 1.916, 0.01], ["O", 0.6211, 0.0056, 1.916, -0.01]], "relaxed_in": "r²SCAN+rVV10"}, "bulk_crystal": {"cell": {"a": 4.747, "b": 5.528, "c": 22.382, "alpha": 86.47, "beta": 85.23, "gamma": 86.29}, "sites": [["Mn", "1a", 0, 0, 0], ["Mn", "1f", 0.5, 0, 0.5], ["H", "2i", 0.004, 0.5167, 0.3338], ["H", "2i", 0.0455, 0.3037, 0.5064], ["H", "2i", 0.1093, 0.8924, 0.8489], ["H", "2i", 0.0944, 0.9633, 0.4164], ["H", "2i", 0.1477, 0.2189, 0.7675], ["H", "2i", 0.148, 0.4803, 0.2318], ["H", "2i", 0.1557, 0.6041, 0.1183], ["H", "2i", 0.2323, 0.6225, 0.7099], ["H", "2i", 0.2233, 0.5295, 0.9574], ["H", "2i", 0.2886, 0.3937, 0.4574], ["H", "2i", 0.303, 0.7739, 0.172], ["H", "2i", 0.325, 0.7387, 0.4116], ["H", "2i", 0.432, 0.7335, 0.9611], ["H", "2i", 0.4651, 0.8036, 0.3136], ["C", "2i", 0.1088, 0.648, 0.6706], ["C", "2i", 0.278, 0.885, 0.8132], ["C", "2i", 0.3105, 0.6851, 0.6151], ["C", "2i", 0.2866, 0.1452, 0.2782], ["C", "2i", 0.3018, 0.0654, 0.7676], ["C", "2i", 0.3024, 0.3284, 0.2323], ["C", "2i", 0.3523, 0.6715, 0.1317], ["C", "2i", 0.479, 0.6892, 0.8131], ["C", "2i", 0.4738, 0.8466, 0.0828], ["C", "2i", 0.482, 0.9456, 0.2781], ["O", "2i", 0.0851, 0.1469, 0.3248], ["O", "2i", 0.2428, 0.8501, 0.5764], ["O", "2i", 0.2461, 0.3323, 0.4994], ["O", "2i", 0.253, 0.6726, 0.979], ["O", "2i", 0.2262, 0.8545, 0.4384], ["O", "2i", 0.2753, 0.1984, 0.9384], ["O", "2i", 0.3149, 0.0276, 0.0671], ["O", "2i", 0.4399, 0.5199, 0.8591], ["O", "2i", 0.4694, 0.4533, 0.3884]], "relaxed_in": "r²SCAN+rVV10", "starting_structure": "a measured one from the Crystallography Open Database"}}, "values": {"exfoliation_energy_meV_per_Å2": 22.7, "exfoliation_energy_meV_per_atom": 39, "layer_band_gap_eV": 2.92, "layer_gap_is_direct": null, "layer_least_direct_gap_eV": 2.92, "layer_least_direct_gap_at": "k = (0.5, 0)", "layer_band_gap_hse06_eV": 4.5, "layer_ionisation_energy_eV": 4.34, "layer_electron_affinity_eV": 1.43, "layer_magnetic_order": "antiferromagnetic", "layer_thickness_between_outermost_nuclei_Å": 9.11, "layer_strain_when_freed_percent": {"least": -5.4, "greatest": 0.5}, "layer_spacing_in_the_crystal_Å": 5.05, "shortest_contact_between_layers_Å": 1.77}, "ground_state": {"method": "r²SCAN+rVV10", "program": "dft", "energy_above_hull_meV_per_atom": 166, "magnetic_order": "antiferromagnetic"}, "notes_on_the_results": {"notes": ["The layer changes its shape when it's freed, with atoms moving by up to 0.9 Å.", "The layer's gap comes out indirect, with its valence top at Γ and its conduction bottom at k = (0.5, 0), but by under 0.1 eV, too little for the method to settle.", "In HSE06, by the DFT code, at the same positions and without spin–orbit coupling, the layer's gap is 4.50 eV. The crystal's gap in HSE06 is 4.61 eV.", "The cell given is the layer's magnetic one, with 2 times the area of its chemical cell."]}, "run_times": {"this_property": ["r²SCAN+rVV10 single point, 14 runs (136 atoms, spin-polarised): from 32 s (18 k-points) to 53 s (3 k-points, cell with vacuum) on 16 vCPUs (AMD EPYC), summing to 10 min.", "r²SCAN+rVV10 relaxation in a fixed cell, 11 runs (136 atoms, spin-polarised): from 72 s (18 k-points, 9 steps) to 3.5 min (3 k-points, cell with vacuum, 23 steps) on 16 vCPUs (AMD EPYC), summing to 27 min.", "r²SCAN+rVV10 single point with band energies, 2 runs (136 atoms, 3 k-points, spin-polarised, cell with vacuum): 3.1 min (bands at 21 k-points) and 9.2 min (bands at 70 k-points) on 16 vCPUs (AMD EPYC).", "HSE06 single point with band energies (136 atoms, 2 k-points, bands at 2 k-points, spin-polarised, cell with vacuum): 3.6 min on 32 vCPUs (Intel Xeon).", "HSE06 single point with band energies (136 atoms, 6 k-points, bands at 3 k-points, spin-polarised): 2.2 min on 32 vCPUs (AMD EPYC).", "Together these used 16 vCPU-hours."]}}